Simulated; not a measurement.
{"formula": "In3Sn4Te8", "space_group": "C2/m", "property": "relaxed structure and formation energy", "method": {"name": "r²SCAN+rVV10", "program": "dft"}, "notes": ["A learned potential took the relaxation's first steps, and DFT finished it. No distortion of lower symmetry was looked for, except any that an order of spins or orbitals brings, so the crystal may be unstable against one.", "The values with spin–orbit coupling rest on a further run, with no atom moved. All the others leave it out.", "The hull is built from a list of measured and predicted phases of these elements, in the same method. Most of those were relaxed by a learned potential and then loosely by DFT, which in a few left the potential's cell as it was.", "The states at the Fermi level are averaged over about 0.1 eV.", "A label such as In1 counts that element's sites, in the structure's order.", "The formation energy is relative to fcc In, grey Sn and trigonal Te.", "Our list of phases has no other structure of this formula, so none was compared."], "structure": {"cell": {"a": 12.295, "b": 12.337, "c": 8.703, "beta": 134.82}, "sites": [["In", "2a", 0, 0, 0], ["In", "4f", 0.25, 0.25, 0.5], ["Sn", "2b", 0, 0.5, 0], ["Sn", "2c", 0, 0, 0.5], ["Sn", "4e", 0.25, 0.25, 0], ["Te", "4g", 0, 0.2485, 0], ["Te", "4h", 0, 0.2535, 0.5], ["Te", "4i", 0.2512, 0, 0.0066], ["Te", "4i", 0.2517, 0, 0.4956]], "relaxed_in": "r²SCAN+rVV10", "before_relaxation": {"source": "a calculated one from the Alexandria database", "space_group": "C2/m", "cell": {"a": 12.491, "b": 12.499, "c": 8.83, "beta": 134.92}, "sites": [["In", "2a", 0, 0, 0], ["In", "4f", 0.25, 0.25, 0.5], ["Sn", "2b", 0, 0.5, 0], ["Sn", "2c", 0, 0, 0.5], ["Sn", "4e", 0.25, 0.25, 0], ["Te", "4g", 0, 0.2488, 0], ["Te", "4h", 0, 0.2525, 0.5], ["Te", "4i", 0.2509, 0, 0.0042], ["Te", "4i", 0.2507, 0, 0.4959]]}}, "values": {"formation_energy_eV_per_atom": -0.305, "energy_above_hull_meV_per_atom": 45, "cohesive_energy_eV_per_atom": 3.09, "band_gap_eV": 0.0, "states_at_fermi_level_per_eV_per_atom": 0.35, "unenhanced_sommerfeld_coefficient_mJ_per_K2_per_mol_of_atoms": 0.84, "density_g_per_cm3": 6.53, "volume_Å3_per_atom": 31.21, "magnetic_order": "none", "formation_energy_with_spin_orbit_eV_per_atom": -0.298, "band_gap_with_spin_orbit_eV": 0.0, "states_at_fermi_level_with_spin_orbit_per_eV_per_atom": 0.36, "dimensions_of_bonding": 3, "is_polar": false, "nearest_neighbours_Å": {"In–Te": 3.05, "Sn–Te": 3.07}, "neighbours": {"In1 and In2": "6 Te at 3.05 to 3.09 Å [InTe₆ octahedron]", "Sn1 and Sn2": "6 Te at 3.10 to 3.13 Å [SnTe₆ octahedron]", "Sn3": "6 Te (2 at 3.07, 2 at 3.08 and 2 at 3.09 Å) [SnTe₆ octahedron]", "Te1": "3 In (1 at 3.07 and 2 at 3.09 Å) and 3 Sn (2 at 3.07 and 1 at 3.10 Å)", "Te2": "2 In at 3.07 Å and 3 Sn (2 at 3.09 and 1 at 3.13 Å)", "Te3": "1 In at 3.05 Å and 4 Sn (2 at 3.08, 1 at 3.10 and 1 at 3.13 Å)", "Te4": "3 In (1 at 3.06 and 2 at 3.08 Å) and 2 Sn at 3.11 and 3.12 Å"}, "lowest_mixture_of_other_formulas": [{"formula": "SnTe", "space_group": "Fm-3m", "share_of_atoms": 0.533, "formation_energy_eV_per_atom": -0.283, "structure_is_from": "the Materials Project"}, {"formula": "In7Te10", "space_group": "R32", "share_of_atoms": 0.378, "formation_energy_eV_per_atom": -0.424, "structure_is_from": "the Materials Project"}, {"formula": "InTe", "space_group": "R3m", "share_of_atoms": 0.089, "formation_energy_eV_per_atom": -0.439, "structure_is_by_analogy": true}], "energy_above_that_mixture_meV_per_atom": 45}, "notes_on_the_results": {"notes": ["Through its 6 Te, In1 shares edges with 4 In and 6 Sn, and corners with 6 Sn. Through its 6 Te, In2 shares edges with 2 In and 8 Sn, and corners with 6 In (In–Te–In 178 to 179°). Through its 6 Te, Sn1 shares edges with 4 In and 6 Sn, and corners with 6 In. Through its 6 Te, Sn2 shares edges with 6 In and 6 Sn. Through its 6 Te, Sn3 shares edges with 6 In and 4 Sn, and corners with 6 Sn (Sn–Te–Sn 178 to 179°).", "No moments survive from a start with parallel spins."], "on_the_method": {"known_error": "On compounds with a large volume per atom in our tests, it missed measured formation enthalpies by 0.06 eV per atom and volumes by 1.7% on average. Its competing phases and elements may have used any of our builds. Put on one zero, their energies agreed within 0.13 meV per atom in nine of ten, but about one magnetic run in fifty ended in another state."}}, "run_times": {"relaxation_and_ground_state": ["The learned potential PET-MAD, first guess at the structure, which DFT may not use (15 atoms): 14 s on 4 vCPUs (AMD EPYC).", "r²SCAN+rVV10 single point, 4 runs (15 atoms): from 7 s (4×4×4 k-mesh, light settings) to 20 s (192 k-points) on 16 vCPUs (AMD EPYC), summing to 49 s.", "r²SCAN+rVV10 relaxation, 2 runs (15 atoms): 17 s (75 k-points, 5 steps) and 22 s (192 k-points, 4 steps) on 16 vCPUs (AMD EPYC).", "r²SCAN+rVV10 single point with band energies (15 atoms, 5×5×5 k-mesh, bands at 148 k-points): 23 s on 16 vCPUs (AMD EPYC).", "r²SCAN+rVV10 single point with density of states (15 atoms, 48 k-points, 384-point k-mesh for the density of states): 16 s on 16 vCPUs (AMD EPYC).", "r²SCAN+rVV10+SOC single point with density of states (15 atoms, 48 k-points, 384-point k-mesh for the density of states): 67 s on 16 vCPUs (AMD EPYC).", "Together these used 53 vCPU-minutes."]}}